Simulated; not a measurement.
{"formula": "CeAgBiS4", "space_group": "Imma", "property": "relaxed structure and formation energy", "method": {"name": "r²SCAN+rVV10", "program": "dft", "known_error": "On compounds with a large volume per atom in our tests, it missed measured formation enthalpies by 0.06 eV per atom and volumes by 1.7% on average. Its competing phases and elements may have used any of our builds. Put on one zero, their energies agreed within 0.13 meV per atom in nine of ten, but about one magnetic run in fifty ended in another state."}, "notes": ["A learned potential took the relaxation's first steps, and DFT finished it. No distortion of lower symmetry was looked for, except any that an order of spins or orbitals brings, so the crystal may be unstable against one.", "The values with spin–orbit coupling rest on a further run, with no atom moved. All the others leave it out. In our tests on four compounds of Pb, formation energies lay 0.12 eV per atom below measured enthalpies on average without the coupling, and 0.03 below with it.", "The hull is built from a list of measured and predicted phases of these elements, in the same method. Most of those were relaxed by a learned potential and then loosely by DFT, which in a few left the potential's cell as it was.", "In our tests the cohesive energies of 22 transition metals missed by 0.4 eV per atom on average, and a compound carries its elements' errors in proportion.", "Without spin–orbit coupling, which lowers free atoms of Tl, Pb, Bi and Po, the cohesive energy is too high.", "A label such as S1 counts that element's sites, in the structure's order.", "The formation energy is relative to fcc Ag, fcc Ce, rhombohedral Bi and orthorhombic S₈.", "Our list of phases has no other structure of this formula, so none was compared.", "r²SCAN leaves the 4f electron of trivalent Ce at the Fermi level, which can make an insulator a metal. A partly filled 4f shell has several states in r²SCAN, and a calculation can end in one that is up to 0.1 eV per atom above the lowest.", "r²SCAN+rVV10 puts Cu's and Ag's filled d levels too high, so such a compound's gap is typically 0.6 to 1.1 eV too narrow, and can close.", "With spin–orbit coupling a gap in r²SCAN+rVV10 is usually too narrow, so it needn't be nearer the real one than the gap without."], "caution": "Some of these results are doubtful; see the notes after them.", "values": {"formation_energy_eV_per_atom": -1.024, "energy_above_hull_meV_per_atom": 53, "cohesive_energy_eV_per_atom": 4.22, "band_gap_eV": 0.84, "gap_is_direct": false, "least_direct_gap_eV": 0.86, "density_g_per_cm3": 5.35, "volume_Å3_per_atom": 25.97, "magnetic_order": "none", "formation_energy_with_spin_orbit_eV_per_atom": -0.975, "band_gap_with_spin_orbit_eV": 0.69, "least_direct_gap_with_spin_orbit_eV": 0.7, "dimensions_of_bonding": 3, "is_polar": false, "nearest_neighbours_Å": {"Ag–S": 2.56, "Ce–S": 2.71, "Bi–S": 2.81}, "neighbours": {"Ag": "4 S (2 at 2.56 and 2 at 2.57 Å) [AgS₄ tetrahedron]", "Ce": "6 S (2 at 2.71 and 4 at 2.74 Å) [CeS₆ octahedron, angles 84 to 96°]", "Bi": "6 S at 2.81 Å [BiS₆ octahedron, angles 86 to 94°]", "S1": "1 Ag at 2.57 Å, 1 Ce at 2.71 Å and 2 Bi at 2.81 Å", "S2": "1 Ag at 2.56 Å, 2 Ce at 2.74 Å and 1 Bi at 2.81 Å"}, "shortest_distances_of_other_pairs_Å": {"Bi–Bi": 3.94}, "lowest_mixture_of_other_formulas": [{"formula": "AgBiS2", "space_group": "P3_121", "share_of_atoms": 0.571, "formation_energy_eV_per_atom": -0.332, "structure_is_from": "our own calculations"}, {"formula": "CeS2", "space_group": "Pnma", "share_of_atoms": 0.429, "formation_energy_eV_per_atom": -2.071, "structure_is_from": "the Materials Project"}], "energy_above_that_mixture_meV_per_atom": 53}, "structure": {"cell": {"a": 7.884, "b": 8.14, "c": 11.331}, "sites": [["Ag", "4e", 0, 0.25, 0.6264], ["Ce", "4a", 0, 0, 0], ["Bi", "4c", 0.25, 0.25, 0.25], ["S", "8h", 0, 0.0044, 0.2391], ["S", "8i", 0.2334, 0.25, 0.0027]], "relaxed_in": "r²SCAN+rVV10", "before_relaxation": {"source": "a calculated one from the Alexandria database", "space_group": "Imma", "cell": {"a": 7.984, "b": 8.217, "c": 11.422}, "sites": [["Ag", "4e", 0, 0.25, 0.6256], ["Ce", "4a", 0, 0, 0], ["Bi", "4c", 0.25, 0.25, 0.25], ["S", "8h", 0, 0.0058, 0.2384], ["S", "8i", 0.2305, 0.25, 0.0026]]}}, "notes_on_the_results": {"notes": ["Through its 4 S, Ag shares corners with 6 Ce and 6 Bi. Through its 6 S, Ce shares edges with 2 Ce and 4 Bi, and corners with 6 Ag. Through its 6 S, Bi shares edges with 4 Ce and 2 Bi, and corners with 6 Ag.", "No moments survive from a start with parallel spins.", "The band gap is indirect, from the zone-boundary point k = (0, 0, 1) to Γ. The least direct gap lies at the zone-boundary point k = (0, 0, 1). Here k is in the reciprocal axes of the conventional cell.", "Spin–orbit coupling changes the gap by at most a third, and on average narrows the direct gaps by under a third of the least one, so the bands are taken not to be inverted by it.", "Its Ce comes out tetravalent, with no moment, which is doubtful in a compound without N, O, F or Cl: in our tests Ce was trivalent in all 30 such compounds that had a gap and a measured structure, though most of their formulas ask for that. So the real crystal, if it exists, may have moments on Ce, and then a narrower gap or none, whatever the method's usual error."]}, "run_times": {"relaxation_and_ground_state": ["The learned potential PET-MAD, first guess at the structure, which DFT may not use (14 atoms): 14 s on 4 vCPUs (AMD EPYC).", "r²SCAN+rVV10 single point, 2 runs (14 atoms): 14 s (3×3×3 k-mesh, spin-polarised) and 18 s (45 k-points) on 4 vCPUs (Intel Xeon).", "r²SCAN+rVV10 single point, 2 runs (14 atoms): 8 s (128 k-points) and 12 s (5×5×5 k-mesh) on 16 vCPUs (Intel Xeon).", "r²SCAN+rVV10 relaxation (14 atoms, 48 k-points, 5 steps): 13 s on 16 vCPUs (Intel Xeon).", "r²SCAN+rVV10 single point with band energies, 2 runs (14 atoms, 4×4×4 k-mesh): 12 s (bands at 28 k-points) and 21 s (bands at 76 k-points) on 16 vCPUs (Intel Xeon).", "r²SCAN+rVV10+SOC single point with band energies, 2 runs (14 atoms, 45 k-points): 14 s (bands at 10 k-points) and 33 s (with a search for the band edges over many further k-points) on 16 vCPUs (Intel Xeon).", "Together these used 33 vCPU-minutes."]}}